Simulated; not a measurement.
{"material": "amorphous Zn₅₆Ge₃₀W₁₄ oxide", "nominal_atomic_percent": {"Ge": 11.63, "O": 61.24, "W": 5.43, "Zn": 21.71}, "how_its_cells_were_made": "The learned potential PET-MAD-S 1.6 cooled 6 melts of about 100 atoms (starting temperature 3000 to 3500 K) at 66 to 77 K/ps, with its pressure corrected to DFT's, to 45% of their starting temperature, and then to 300 K in a few ps. VASP, in r²SCAN+rVV10 without spin, then relaxed each glass's atoms and volume at 0 K. Springs kept the hot anions from pairing. So fast a quench leaves more disorder than a real glass has, and the composition may really crystallise or unmix.", "cell": "Number 5 of 6. One cell's values scatter about the glass's.", "atoms_in_the_cell": {"Ge": 12, "O": 60, "W": 5, "Zn": 21}, "structure": {"method": "A learned potential's quench, last relaxed in r²SCAN+rVV10 by our DFT code.", "cubic_cell_side_angstrom": 10.671, "positions_angstrom": {"Ge": [[3.88, 7.57, 9.65], [4.17, 3.07, 0.23], [4.0, 9.88, 2.05], [1.76, 3.5, 2.13], [3.41, 1.56, 4.12], [9.01, 9.61, 1.64], [4.36, 0.12, 9.68], [9.51, 4.45, 2.95], [3.34, 10.46, 6.77], [3.38, 6.88, 2.17], [0.16, 1.21, 3.3], [8.09, 3.81, 7.69]], "O": [[1.48, 10.17, 7.21], [10.1, 0.34, 4.72], [2.89, 7.02, 8.29], [7.91, 9.45, 2.97], [5.53, 7.0, 9.77], [7.28, 7.9, 4.99], [6.37, 4.76, 4.71], [10.65, 1.63, 7.24], [7.17, 10.29, 6.1], [9.25, 5.57, 1.53], [0.3, 6.1, 10.11], [3.55, 1.36, 0.13], [8.93, 10.47, 8.13], [4.63, 3.6, 9.32], [3.89, 4.34, 6.48], [5.11, 9.99, 0.69], [2.77, 3.98, 0.82], [6.76, 4.94, 7.75], [1.02, 1.98, 1.8], [9.52, 5.87, 4.13], [6.02, 0.46, 9.26], [10.11, 2.8, 3.74], [1.78, 0.68, 3.95], [2.22, 6.36, 5.2], [3.47, 1.32, 5.86], [10.03, 3.55, 0.18], [1.74, 7.1, 2.59], [4.96, 2.64, 4.23], [7.54, 4.38, 10.48], [4.91, 9.51, 7.14], [10.44, 10.6, 2.04], [4.22, 5.67, 3.12], [6.77, 6.76, 2.32], [8.08, 2.33, 8.61], [8.05, 9.24, 0.2], [2.94, 9.25, 5.51], [8.36, 6.76, 10.0], [0.03, 6.88, 6.97], [9.93, 8.1, 1.87], [3.21, 6.84, 0.43], [2.32, 9.75, 1.58], [7.35, 8.13, 7.84], [0.43, 4.54, 5.67], [2.63, 3.17, 3.65], [8.23, 1.23, 0.91], [6.1, 2.28, 6.59], [4.33, 8.29, 2.77], [7.43, 1.59, 4.1], [0.34, 0.89, 9.86], [3.44, 9.28, 9.52], [5.44, 3.34, 1.39], [8.37, 3.39, 6.0], [0.06, 8.94, 8.96], [9.43, 4.69, 8.41], [0.67, 4.76, 2.55], [5.1, 7.22, 5.9], [0.22, 8.13, 4.57], [4.4, 0.47, 3.16], [3.56, 0.88, 8.23], [7.83, 3.83, 2.86]], "W": [[0.4, 6.31, 5.36], [6.45, 8.65, 6.45], [0.02, 0.12, 8.24], [6.61, 2.9, 4.94], [9.32, 5.13, 10.24]], "Zn": [[0.98, 9.8, 5.27], [5.49, 5.36, 6.4], [0.97, 7.25, 8.69], [3.29, 4.7, 4.74], [8.86, 8.45, 9.15], [0.91, 8.84, 2.78], [0.41, 6.51, 1.33], [6.85, 0.13, 0.29], [7.15, 0.86, 7.7], [6.96, 7.38, 0.51], [3.23, 7.54, 6.41], [6.1, 4.9, 2.6], [1.6, 0.56, 0.61], [10.24, 2.8, 5.77], [7.36, 2.91, 1.19], [8.24, 10.56, 4.49], [4.2, 2.73, 7.45], [5.67, 7.24, 3.91], [9.28, 1.96, 10.12], [5.97, 5.06, 9.51], [8.48, 7.36, 3.26]]}}, "density": {"method": "The volume that VASP's r²SCAN+rVV10 gave after the learned potential's quench.", "known_error": "It was 4% from the measured density (root mean square) in 45 oxide glasses and dense films.", "g_per_cm3": 5.63}, "thermal_conductivity": {"method": "Calculated by the harmonic theory of Allen and Feldman, in r²SCAN+rVV10 without spin, by our plane-wave PAW DFT code. That relaxed the cell's atoms again at its volume, to 0.003 eV/Å, and found its force constants by perturbation theory, at 500 eV and Γ. They were interpolated to 4×4×4 wavevectors, with the long-ranged forces of the Born charges. A mode's diffusivity sums its couplings to the others by the heat flux, and we gave that sum's delta function a Gaussian's standard deviation of 1.1 meV, which is four spacings of the lower half of the modes. The modes have Bose–Einstein statistics, and the structure is frozen at every temperature. Anharmonicity, the long free paths of sound waves, any electrons' heat and a film's interfaces are left out.", "known_error": "It usually reads low, and it failed its check on films. For about 55 bulk oxide glasses at room temperature, it gave a median 0.8 of the measured value, and 0.65 to 1.1 for eight in ten. About a quarter of those were measured as diffusivities, which we multiplied by our own heat capacities. For 19 oxide and nitride films the median was 0.8 too, but that range was 0.5 to 1.6, and it predicted the changes between one laboratory's films no better than assuming none. In–Zn and In–Ga–Zn oxides read 0.45 to 0.75, and no oxide of Hf or Zr could be checked. Other temperatures are nearly unchecked, and the cold values can be much lower still, as Si₃N₄'s was at 100 K.", "at_300_k_w_per_m_k": 0.69, "along_x_y_and_z_at_300_k_w_per_m_k": [0.678, 0.701, 0.692], "by_temperature_w_per_m_k": {"100 K": 0.409, "150 K": 0.524, "200 K": 0.6, "250 K": 0.653, "300 K": 0.69, "400 K": 0.738, "500 K": 0.765, "600 K": 0.782}}, "dielectric_response": {"method": "Perturbation theory in r²SCAN+rVV10 by our DFT code, on a shifted 2×2×2 mesh, with the ions' part from the harmonic modes at Γ. One soft mode can dominate that part in a cell.", "known_error": "These weren't themselves checked against measurements. In 356 oxide cells both constants were a median 2% above those of a method in VASP, whose static constant erred by about 25% against measured oxides. That one was 1.6 to 1.8 times too high for five of nine films with much La or Zr, and only 0.4 to 0.6 of the four highest measured constants, those of Nb₂O₅, SrTa₂O₆, LaLuO₃ and a bismuth borate.", "electronic_dielectric_constant": 3.81, "static_dielectric_constant": 12.8, "mean_born_charges_e": {"Ge": 3.62, "O": -1.99, "W": 5.69, "Zn": 2.25}}, "run_times": ["r²SCAN+rVV10 relaxation, perturbation theory with a field and Allen–Feldman sums in our DFT code (98 atoms): 547 s on 16 vCPUs (AMD EPYC)."]}